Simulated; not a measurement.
{"property": "formation energy and charge levels of a defect in a 2D semiconductor or insulator", "host": "monolayer InSe (GaSe type)", "formula": "InSe", "defect": "Sb on a site of In beside an adatom of H", "symbol": "Sb_In–H_ad", "series": ["Atoms on a site of In, beside an adatom of H, in monolayer InSe, with what is put in changing", "Monolayers with Sb on the site of a cation beside H as an adatom, with the host changing"], "method": "Plane-wave PAW DFT in our DFT code, on a free-standing monolayer that repeats only in its plane, with no symmetry and no vibrations. r²SCAN+rVV10 made 111 rough relaxations in a cell of 36 sites at one k-point, from different sites, remade bonds, random moves and net spins, and from the lowest neutral shapes among 120 relaxations in a learned potential. The search had no starts from the learned potential PET-MAD. In 3,051 other cases its starts gave a neutral form over 0.1 eV (4% of a typical gap) below the other first starts' in 1.0%, and such a form of another defect in 2.4%. That test covered only neutral states. r²SCAN+rVV10 relaxed the lowest few at each charge in the main cell of 144 sites at Γ, and HSE06, which has no dispersion here, relaxed the lowest few of those, and each charge's shape at the next. r²SCAN+rVV10 also tried HSE06's lowest. rev-vdW-DF2 relaxed only r²SCAN+rVV10's lowest, or failing that HSE06's. Each of these three functionals has its own lattice, which is held. Forces were brought under 0.025 eV/Å. The charges from −2 to +2 were tried. The screened hybrid is a single point on HSE06's structure. It is r²SCAN with a share of exact exchange that follows the sheet's calculated screening, from 14% at short range to 100% at long range. Spin–orbit coupling is only in the values that name it, which are single points with any moment along the normal. Each listed charge's lowest state in the main cell was tested by our DFT code's search for lower electronic states. A charged cell is corrected to a lone defect by our own form of the dielectric-slab correction (after Komsa and others, Phys. Rev. X 4, 031044), with r²SCAN+rVV10's static polarisabilities and the far atoms' potentials.", "lab_check_and_known_error": "This kind missed its lab check for levels, sites and ionisation energies, and passed it for the type of doping. The levels were measured by tunnelling in Mo and W dichalcogenides on substrates, while these sheets are free, and are themselves uncertain by 0.1 to 0.35 eV. With spin–orbit shifts added, HSE06's one-electron levels missed 21 measured depths by 0.30 eV on average (14% of the gap, against a mark of 10%), mostly by being shallower, and ordered 87% of clearly different pairs rightly. Its charge transition levels missed 12 by 0.29 eV (15%), the screened hybrid's by 0.27 (14%), and both ordered only 55% rightly. HSE06 had the measured type of doping in 24 of 26 cases, and the site, shape or spin in 10 of 14, some of them measured on thicker crystals, and two hosts' ionisation energies missed by 3% on average. Before doubtful measurements were set aside those were 25 of 29, 10 of 15 and, for three hosts, 6%. No formation energy was checked against a measurement. In r²SCAN+rVV10, and mostly in Mo and W dichalcogenides, a cell about twice as large moved formation energies and levels by 0.02 eV on average (under 1% of the mean energy or gap), though a shallow carrier's can move by 0.2. In that functional VASP repeated 49 formation energies to 0.02 eV on average (0.7% of their mean size), and 99 levels to under 0.01 eV (0.3% of the gap). In 59 cases from across this kind, a search with three times the starts found an HSE06 state that was over 0.1 eV lower (4% of a typical gap) at 10 of 195 charges, by up to 0.85 eV, though at none in a Mo or W dichalcogenide.", "definitions": "A defect counts as named while its guests stay near their sites and no other atom leaves its own by most of a bond. Other defects of the same atoms, such as swaps, weren't searched in full. Charge transition levels are thermodynamic, between the lowest shapes and spins found at each charge, and include the weakly screened energy of charging a sheet in vacuum. Of the band gaps, only the screened hybrid's and G₀W₀'s have that energy too, so a level just beyond another method's edge (a negative depth) can be inside a free sheet's gap. The screened hybrid's depths can be a few tenths of an eV too large, as its gap is mostly wider than G₀W₀'s and lacks spin–orbit coupling. A substrate or a dielectric would narrow the gap, and make donors and acceptors shallower. A carrier spreads over the cell if its mean weight on the outer half of the atoms is over 60% of that on all. A charge that is only such a carrier isn't counted, and a method that doesn't hold a charge has no value for its levels. A defect that is positive at mid-gap acts as a donor, and one that is negative as an acceptor, while a neutral one may still be a deep trap. There two charges are given where a level lies within 0.1 eV, and a neutral defect's spread carrier counts as given up. The screening length is 2π times the in-plane polarisability. One-electron levels are Kohn–Sham eigenvalues above that method's valence band, aligned by the far atoms with no charge correction. They're among the ten bands on either side of the last filled one, less those that spread over the cell. Without spin or spin–orbit coupling each holds two electrons. HSE06's solid reservoirs have r²SCAN+rVV10's cells, which are scaled to its own minimum unless they hold layers, chains or molecules. In a limit that is rich in one of the host's elements, the monolayer sets the other's, and no further compound is considered. A method in which the monolayer is unstable against its elements has no such limits. Heights count from the bent sheet, and nearest atoms are in Å from the defect's middle, with z along the normal. Moments are Hirshfeld's. A small v is a vacancy.", "notes": ["In HSE06 and r²SCAN+rVV10 neutral Sb_In–H_ad is metastable, since the same atoms are lower as another defect, which is described at the end. No barrier between them was calculated, and no other neutral value is of that form.", "Sb_In–H_ad(-1) is counted, in r²SCAN+rVV10 and the runs that start from it, with another shape. There: One Se lies 0.89 Å outwards and 0.76 Å sideways from a site of Se, with 1 H at 1.47 Å and 2 In at 2.68 and 2.89 Å. One Sb lies 0.36 Å inwards and 0.57 Å sideways from a site of In, with 1 Se at 2.63 Å and 2 In at 2.77 and 3.01 Å. From it, that site's other neighbours are 1 Se at 3.66 Å. One H lies 0.92 Å outwards and 0.76 Å sideways from a site of Se, with 1 Se at 1.47 Å. The two sites are 2.64 Å apart. The sheet bends by 0.2 Å across the cell. The Sb and the H are 2.86 Å apart.", "In r²SCAN+rVV10 the level to the charge +2 lies well inside the valence band, and isn't listed.", "In r²SCAN+rVV10 the level to the charge -2 lies well inside the conduction band, and isn't listed."], "host_values": {"lattice_constants_Å": {"HSE06": [4.039], "r²SCAN+rVV10": [4.007], "rev-vdW-DF2": [4.049]}, "bonds_in_HSE06_Å": {"In–Se": [2.65], "In–In": [2.8]}, "band_gap_eV": {"HSE06": 2.27, "screened hybrid": 3.18, "r²SCAN+rVV10": 2.07, "rev-vdW-DF2": 1.46, "r²SCAN+rVV10 with spin–orbit coupling": 2.05, "G₀W₀ from r²SCAN, on HSE06's structure": 3.02}, "valence_band_from_the_vacuum_eV": {"HSE06": -6.43, "screened hybrid": -6.95, "r²SCAN+rVV10": -6.27, "rev-vdW-DF2": -6.16, "r²SCAN+rVV10 with spin–orbit coupling": -6.24}, "static_screening_length_in_r²SCAN+rVV10_Å": 40.1, "carriers_trapped_by_the_perfect_sheet": {"about": "In the same cells and methods, the sheet with no defect was searched for a pair of holes or of electrons that traps itself, from joined atoms and broken bonds, and in HSE06 for a single carrier, from a few distortions. A positive depth means that they are lower trapped than in the band, and a negative one that the state is metastable. No barrier to trapping was calculated, and none of this was checked against a measurement.", "states": [{"carriers": "a hole", "structure_in_HSE06": "No bond is made or broken. The largest moment is 0.09 μB, on Se.", "transition": "(+1/0)", "above_the_valence_band_eV": {"HSE06": -0.24, "screened hybrid": 0.2}}, {"carriers": "two holes", "structure_in_HSE06": "One In lies 1.09 Å outwards from a site of In, with 3 Se at 2.52 Å. One In lies 1.09 Å outwards from a site of In, with 3 Se at 2.52 Å. Those two sites are 2.80 Å apart, one above the other.", "transition": "(+2/0)", "above_the_valence_band_eV": {"HSE06": -0.41, "screened hybrid": -0.05, "r²SCAN+rVV10": -0.74}}]}, "formation_energy_eV_per_formula_unit": {"HSE06": -1.29, "r²SCAN+rVV10": -1.2, "rev-vdW-DF2": -0.89}}, "formation_energy_when_neutral_eV": {"caution": "Some of these results are doubtful; see the notes after them.", "from solid Sb (R-3m), H₂ gas and solid In (I4/mmm)": {"HSE06": 2.72, "r²SCAN+rVV10": 2.75, "rev-vdW-DF2": 2.46}, "on the two limits": "They are lower bounds, since a guest's own compounds with the host's elements may form first, which can raise them by several eV.", "In-rich, with Sb from solid Sb (R-3m) and H from H₂ gas": {"HSE06": 2.72, "r²SCAN+rVV10": 2.75, "rev-vdW-DF2": 2.46}, "Se-rich, with Sb from solid Sb (R-3m) and H from H₂ gas": {"HSE06": 1.43, "r²SCAN+rVV10": 1.55, "rev-vdW-DF2": 1.57}, "notes_on_the_results": {"caution": ["At the charge 0 the same atoms were 0.2 eV lower as another defect, in HSE06, which isn't counted."]}}, "energy_to_part_it_into_its_two_neutral_defects_eV": {"HSE06": 1.14, "r²SCAN+rVV10": 1.17, "rev-vdW-DF2": 0.82}, "charge_with_the_Fermi_level_at_mid_gap": {"HSE06": "+1", "screened hybrid": "+1", "r²SCAN+rVV10": "+1", "rev-vdW-DF2": "+1"}, "charges_stable_within_the_gap": {"HSE06": [1, 0, -1], "screened hybrid": [1, 0, -1]}, "charge_transition_levels": [{"transition": "(+1/0)", "caution": "Some of these results are doubtful; see the notes after them.", "from_the_vacuum_eV": {"HSE06": -4.92, "screened hybrid": -5.03, "r²SCAN+rVV10": -5.03, "rev-vdW-DF2": -5.04, "r²SCAN+rVV10 with spin–orbit coupling": -5.03}, "above_the_valence_band_eV": {"HSE06": 1.51, "screened hybrid": 1.91, "r²SCAN+rVV10": 1.24, "rev-vdW-DF2": 1.12, "r²SCAN+rVV10 with spin–orbit coupling": 1.21}, "below_the_conduction_band_eV": {"HSE06": 0.75, "screened hybrid": 1.27, "r²SCAN+rVV10": 0.83, "rev-vdW-DF2": 0.35, "r²SCAN+rVV10 with spin–orbit coupling": 0.84}, "notes_on_the_results": {"caution": ["At the charge +1 the same atoms were 0.2 eV lower as another defect, in r²SCAN+rVV10's rough search, which isn't counted. At the charge 0 the same atoms were 0.2 eV lower as another defect, in HSE06, which isn't counted."]}}, {"transition": "(0/-1)", "caution": "Some of these results are doubtful; see the notes after them.", "from_the_vacuum_eV": {"HSE06": -4.58, "screened hybrid": -4.58, "r²SCAN+rVV10": -4.57, "rev-vdW-DF2": -4.69, "r²SCAN+rVV10 with spin–orbit coupling": -4.57}, "above_the_valence_band_eV": {"HSE06": 1.85, "screened hybrid": 2.37, "r²SCAN+rVV10": 1.7, "rev-vdW-DF2": 1.46, "r²SCAN+rVV10 with spin–orbit coupling": 1.67}, "below_the_conduction_band_eV": {"HSE06": 0.41, "screened hybrid": 0.81, "r²SCAN+rVV10": 0.37, "rev-vdW-DF2": 0.0, "r²SCAN+rVV10 with spin–orbit coupling": 0.37}, "notes_on_the_results": {"caution": ["At the charge -1, r²SCAN+rVV10 has another shape or spin than HSE06, and rev-vdW-DF2 starts from that. At the charge 0 the same atoms were 0.2 eV lower as another defect, in HSE06, which isn't counted. At the charge -1 the same atoms were 0.4 eV lower as another defect, in r²SCAN+rVV10's rough search, which isn't counted."]}}], "agreement_of_the_methods": "HSE06, r²SCAN+rVV10 and rev-vdW-DF2 agree on the sign of the formation energy from the elements, and span 0.29 eV, or 11% of the largest. HSE06, screened hybrid, r²SCAN+rVV10 and rev-vdW-DF2 agree on its charge at mid-gap. From the vacuum, the 4 functionals' (+1/0) levels span 0.12 eV, or 5% of HSE06's gap. From the vacuum, the 4 functionals' (0/-1) levels span 0.12 eV, or 5% of HSE06's gap.", "states": [{"charge": 1, "method": "HSE06", "net_spin_μB": 0, "structure": "One Se lies 0.69 Å outwards and 0.84 Å sideways from a site of Se, with 1 H at 1.47 Å and 2 In at 2.72 Å. One Sb lies 0.16 Å inwards and 0.09 Å sideways from a site of In, with 2 Se at 2.59 Å and 1 In at 2.85 Å. One H lies 0.71 Å outwards and 0.63 Å sideways from a site of Se, with 1 Se at 1.47 Å. The two sites are 2.65 Å apart. The sheet bends by 0.2 Å across the cell. The Sb and the H are 2.72 Å apart.", "Bader_charges_e": ["Se -0.28", "Sb +0.40", "H -0.07"], "one_electron_levels_in_the_gap_eV": {"HSE06": [], "r²SCAN+rVV10 with spin–orbit coupling": ["1.90 (×2): empty"]}, "charge_correction_eV": 0.69, "nearest_atoms": ["Se -1.31 -0.76 3.43", "Sb 1.35 0.78 1.19", "H -0.04 -0.02 3.39", "Se 1.53 3.07 2.39", "Se 3.43 -0.21 2.39", "In -2.69 0.76 1.65", "In -0.69 -2.71 1.65", "In 1.66 0.96 -1.64", "Se -4.80 -0.38 2.76", "Se -2.73 -3.97 2.76", "Se -2.57 3.17 2.73", "Se 1.46 -3.81 2.73", "In 3.42 -2.71 1.33", "In -0.64 4.32 1.33"], "next_states_found": [{"higher_by_eV": {"HSE06": 0.14}, "net_spin_μB": 0, "structure": "One In lies 2.07 Å outwards and 0.09 Å sideways from a site of In, with 1 H at 1.71 Å and 3 Se at 2.62 and 2.65 (×2) Å. One Sb lies 0.24 Å inwards from a site of In, with 3 Se at 2.60 (×2) and 2.62 Å. One H lies 2.50 Å beyond the sheet's outer plane of atoms, leaning from its nearest atom, with 1 In at 1.71 Å. The two sites are 2.80 Å apart, one above the other. The Sb and the H are 6.31 Å apart."}]}, {"charge": 0, "method": "HSE06", "net_spin_μB": 1, "structure": "One Se lies 0.74 Å outwards and 0.83 Å sideways from a site of Se, with 1 H at 1.47 Å and 2 In at 2.71 and 2.74 Å. One Sb lies 0.32 Å inwards and 0.48 Å sideways from a site of In, with 1 Se at 2.61 Å and 1 In at 2.79 Å. From it, that site's other neighbours are 1 Se at 3.11 Å. One H lies 0.78 Å outwards and 0.66 Å sideways from a site of Se, with 1 Se at 1.47 Å. The two sites are 2.65 Å apart. The sheet bends by 0.2 Å across the cell. The Sb and the H are 2.77 Å apart.", "largest_moments_μB": ["Sb 0.43", "Se 0.25"], "Bader_charges_e": ["Se -0.28", "Sb +0.11", "H -0.07"], "one_electron_levels_in_the_gap_eV": {"HSE06": ["0.03 (×2): up, filled, 62% on Se, 31% on In, 6% on Sb", "1.12: up, filled, 42% on Se, 38% on Sb, 19% on In", "0.04: down, filled, 66% on Se, 33% on In", "0.10: down, filled, 53% on Se, 26% on In, 19% on Sb", "2.19: down, empty, 40% on Se, 31% on Sb, 28% on In"], "r²SCAN+rVV10 with spin–orbit coupling": ["0.02 (×2): filled", "0.08: filled", "0.13: filled", "1.08: filled", "1.80: empty"]}, "nearest_atoms": ["Se -1.26 -0.65 3.46", "Sb 1.31 0.46 1.06", "H -0.05 0.18 3.46", "Se 3.45 -0.15 2.40", "In -0.52 -2.49 1.57", "Se 1.55 3.15 2.62", "In -2.61 0.85 1.65", "In 1.70 0.91 -1.67", "Se -2.59 -3.82 2.70", "Se -4.74 -0.29 2.72", "In 3.51 -2.59 1.32", "In -0.45 4.35 1.48", "In 3.48 4.38 1.37", "Se -2.53 3.25 2.75", "Se 1.54 -3.72 2.69", "In 5.56 0.97 1.22"], "next_states_found": [{"higher_by_eV": {"HSE06": 0.18}, "net_spin_μB": 1, "structure": "One Sb lies 0.40 Å inwards and 0.92 Å sideways from a site of In, with 2 Se at 2.63 and 2.89 Å and 2 In at 2.84 and 3.35 Å. From it, that site's other neighbours are 1 Se at 3.73 Å. One H lies 1.08 Å beyond the sheet's outer plane of atoms, leaning from its nearest atom, with 1 Se at 1.48 Å. The Sb and the H are 5.16 Å apart."}, {"higher_by_eV": {"HSE06": 0.2}, "net_spin_μB": 1, "structure": "One Sb lies 0.98 Å outwards from a site of In, with 1 H at 1.71 Å and 3 Se at 2.76 Å. From it, that site's other neighbours are 1 In at 3.82 Å. One H lies 1.44 Å beyond the sheet's outer plane of atoms, in line with a site of In along the normal, with 1 Sb at 1.71 Å. The Sb and the H are 1.71 Å apart."}]}, {"charge": -1, "method": "HSE06", "net_spin_μB": 0, "structure": "One Sb lies 1.21 Å outwards from a site of In, with 1 H at 1.73 Å and 3 Se at 2.78 Å. From it, that site's other neighbours are 1 In at 3.66 Å. One H lies 1.69 Å beyond the sheet's outer plane of atoms, in line with a site of In along the normal, with 1 Sb at 1.73 Å. The Sb and the H are 1.73 Å apart.", "Bader_charges_e": ["Sb +1.02", "H -0.33"], "one_electron_levels_in_the_gap_eV": {"HSE06": ["0.01: filled, 66% on Se, 33% on In", "0.06 (×2): filled, 66% on Se, 34% on In", "0.23: filled, 71% on Se, 20% on In, 9% on Sb", "0.95: filled, 50% on Se, 37% on In, 9% on Sb"], "r²SCAN+rVV10 with spin–orbit coupling": ["0.05 (×2): filled", "0.13 (×2): filled", "0.35 (×2): filled", "1.02 (×2): filled"]}, "charge_correction_eV": 0.68, "nearest_atoms": ["Sb 0.00 0.00 2.70", "H 0.00 0.00 4.43", "In -0.02 -0.02 -0.96", "Se -2.39 -1.38 2.99", "Se 2.39 -1.39 3.00", "Se 0.00 2.77 3.01", "In -4.02 -0.04 1.41", "In -2.05 -3.47 1.41", "In 4.02 -0.04 1.42", "In 2.04 -3.47 1.42", "In -1.98 3.51 1.42", "In 1.98 3.51 1.42"], "next_states_found": [{"higher_by_eV": {"HSE06": 0.01}, "net_spin_μB": 0, "structure": "One Se lies 0.85 Å outwards and 0.82 Å sideways from a site of Se, with 1 H at 1.47 Å and 2 In at 2.68 and 2.87 Å. One Sb lies 0.32 Å inwards and 0.58 Å sideways from a site of In, with 1 Se at 2.62 Å and 2 In at 2.78 and 3.00 Å. From it, that site's other neighbours are 1 Se at 3.72 Å. One H lies 0.92 Å outwards and 0.70 Å sideways from a site of Se, with 1 Se at 1.47 Å. The two sites are 2.64 Å apart. The sheet bends by 0.2 Å across the cell. The Sb and the H are 2.85 Å apart."}]}], "lowest_neutral_shapes_of_the_search": [{"method": "r²SCAN+rVV10, roughly, in the small cell", "above_the_lowest_eV": 0.0, "net_spin_μB": 1, "structure": "One Se lies 0.86 Å outwards and 0.84 Å sideways from a site of Se, with 1 H at 1.48 Å and 2 In at 2.70 and 2.82 Å. One Sb lies 0.23 Å inwards and 0.48 Å sideways from a site of In, with 2 Se at 2.62 and 3.10 Å and 2 In at 2.80 and 3.27 Å. One H lies 0.92 Å outwards and 0.71 Å sideways from a site of Se, with 1 Se at 1.48 Å. The two sites are 2.64 Å apart. The Sb and the H are 2.81 Å apart."}, {"method": "r²SCAN+rVV10, roughly, in the small cell", "above_the_lowest_eV": 0.18, "net_spin_μB": 1, "structure": "One Sb lies 0.49 Å inwards and 0.95 Å sideways from a site of In, with 2 Se at 2.63 and 2.96 Å and 2 In at 2.81 and 3.32 Å. From it, that site's other neighbours are 1 Se at 3.55 Å. One H lies 1.13 Å beyond the sheet's outer plane of atoms, leaning from its nearest atom, with 1 Se at 1.48 Å. The Sb and the H are 4.97 Å apart."}, {"method": "r²SCAN+rVV10, roughly, in the small cell", "above_the_lowest_eV": 0.19, "net_spin_μB": 1, "structure": "One In lies 2.05 Å outwards and 0.07 Å sideways from a site of In, with 1 H at 1.72 Å and 3 Se at 2.60 and 2.63 (×2) Å. One Sb lies 0.61 Å inwards and 0.52 Å sideways from a site of In, with 2 Se at 2.64 Å. From it, that site's other neighbours are 1 Se at 3.14 Å. One H lies 2.50 Å beyond the sheet's outer plane of atoms, in line with a site of In along the normal, with 1 In at 1.72 Å. The two sites are 2.78 Å apart, one above the other. The Sb and the H are 5.95 Å apart."}, {"method": "r²SCAN+rVV10, roughly, in the small cell", "above_the_lowest_eV": 0.23, "net_spin_μB": 1, "structure": "One Sb lies 0.91 Å outwards and 0.27 Å sideways from a site of In, with 1 H at 1.71 Å and 3 Se at 2.68 and 2.74 (×2) Å. From it, that site's other neighbours are 1 In at 3.62 Å. One H lies 1.35 Å beyond the sheet's outer plane of atoms, leaning from its nearest atom, with 1 Sb at 1.71 Å. The Sb and the H are 1.71 Å apart."}], "the_same_neutral_atoms_as_another_defect": {"lower_by_eV": {"HSE06": 0.16, "r²SCAN+rVV10": 0.21}, "method": "HSE06", "net_spin_μB": 1, "structure": "One Sb lies 0.17 Å inwards and 0.41 Å sideways from a site of In, with 1 H at 1.79 Å, 2 Se at 2.61 and 2.77 Å and 1 In at 2.96 Å. From it, that site's other neighbours are 1 Se at 3.14 Å. One H lies 0.58 Å from the sheet's middle plane, leaning from its nearest atom, with 1 Sb at 1.79 Å. The Sb and the H are 1.79 Å apart."}, "run_times": ["r²SCAN+rVV10 single point in our DFT code (36 atoms): 12 s on 4 vCPUs (AMD EPYC).", "r²SCAN+rVV10 rough relaxations of the search, up to eight in turn, in our DFT code, 20 runs (37 atoms): 113 to 3,936 s each on 4 vCPUs (AMD EPYC 9755).", "relaxations with a learned potential, and not DFT (37 atoms): 6 s on one shared H100.", "r²SCAN+rVV10 single point in our DFT code, 4 runs (144 to 145 atoms): 93 to 214 s each on 16 vCPUs (AMD EPYC, AMD EPYC 9755, Intel Xeon 6975P-C).", "r²SCAN+rVV10 relaxation in our DFT code, in which at least one calculation stopped for want of memory, 11 runs (145 atoms): 216 to 673 s each on 16 vCPUs (AMD EPYC 9755, Intel Xeon 6975P-C).", "r²SCAN+rVV10 relaxation in our DFT code, 11 runs (145 atoms): 21 to 54 s each on one H100.", "r²SCAN+rVV10 relaxation in our DFT code, 6 runs (145 atoms): 262 to 851 s each on 16 vCPUs (AMD EPYC 9755, Intel Xeon 6975P-C).", "HSE06 single point in our DFT code (144 atoms): 19 s on one H100.", "HSE06 relaxation in our DFT code, 14 runs (145 atoms): 19 to 86 s each on one H100.", "r²SCAN+rVV10 search for a lower electronic state in our DFT code, in which at least one calculation stopped for want of memory, 5 runs (145 atoms): 196 to 409 s each on 16 vCPUs (AMD EPYC 9755, Intel Xeon 6975P-C).", "r²SCAN+rVV10 search for a lower electronic state in our DFT code, 5 runs (145 atoms): 18 to 23 s each on one H100.", "HSE06 search for a lower electronic state in our DFT code, 5 runs (145 atoms): 69 to 100 s each on one H100.", "screened hybrid single point in our DFT code (144 atoms): 60 s on one H200.", "screened hybrid single point with a search for a lower electronic state in our DFT code, 3 runs (145 atoms): 109 to 226 s each on one H100.", "rev-vdW-DF2 single point in our DFT code (144 atoms): 96 s on 16 vCPUs (AMD EPYC).", "rev-vdW-DF2 relaxation with a search for a lower electronic state in our DFT code, 3 runs (145 atoms): 333 to 1,477 s each on 16 vCPUs (AMD EPYC 9755).", "r²SCAN+rVV10 spin–orbit single point in our DFT code (144 atoms): 19 s on one H200.", "r²SCAN+rVV10 spin–orbit single point with a search for a lower electronic state in our DFT code, 3 runs (145 atoms): 20 to 69 s each on one H100.", "r²SCAN+rVV10 single point in our DFT code, in which at least one calculation stopped for want of memory (145 atoms): 236 s on 16 vCPUs (AMD EPYC 9755).", "r²SCAN+rVV10 single point in our DFT code (145 atoms): 18 s on one H100."]}